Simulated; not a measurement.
{"formula": "Ba2NiF6", "space_group": "I4/mmm", "property": "effective masses", "method": {"name": "r²SCAN+U without spin–orbit coupling or phonons, as the bare bands' conductivity masses, averaged over each edge's carriers at 300 K", "program": "The DFT code and BoltzTraP2 26.3.1"}, "notes": ["A carrier's mass is the harmonic mean over directions.", "The distance to the next band is the least at one k-point, among the states within 0.1 eV of the edge.", "The moments are held in their order, which a real crystal may have lost at 300 K. Another order, even of nearly the same energy, can halve or double a heavy mass.", "Values are capped at 50 mₑ. A heavier mass is only rough, and the interpolation's noise can make it far too light.", "These masses can depend strongly on the U, and with the same U two codes differed by a quarter in one of our tests. Real carriers in such a crystal may hop as small polarons, which are left out.", "The remaining notes are on the crystal's structure and ground state.", "A real form can lie above another if it is made at high pressure or temperature. DFT can also misrank two forms, as r²SCAN puts rutile above anatase, and hcp Co above bcc.", "In our tests on five chlorides and bromides, the gap in r²SCAN with a U was up to 1.5 eV too narrow. We have tested no fluoride, whose gap may be several eV too narrow.", "r²SCAN+U can choose the wrong magnetic order, or give one to a crystal that really has none."], "caution": "Some of these results are doubtful; see the notes after them.", "values": {"electron_mass_mₑ": 6.2, "electron_masses_by_direction_mₑ": {"in the ab plane": 4.2, "along c": "over 50"}, "electron_density_of_states_mass_mₑ": 7.5, "effective_density_of_conduction_states_at_300_K_per_cm3": 5.2e+20, "distance_to_the_next_conduction_band_of_its_spin_eV": 0.38, "hole_mass_mₑ": 14, "hole_masses_by_direction_mₑ": {"in the ab plane": 10, "along c": 42}, "hole_density_of_states_mass_mₑ": 12, "effective_density_of_valence_states_at_300_K_per_cm3": 1e+21, "distance_to_the_next_valence_band_of_its_spin_eV": 0.0}, "structure": {"cell": {"a": 4.075, "c": 16.151}, "sites": [["Ba", "4e", 0, 0, 0.3499], ["Ni", "2a", 0, 0, 0], ["F", "4c", 0, 0.5, 0], ["F", "4d", 0, 0.5, 0.25], ["F", "4e", 0, 0, 0.1201]], "relaxed_in": "r²SCAN+U (U = 2.4 eV on Ni)", "starting_structure": "a calculated one from the Materials Project"}, "ground_state": {"method": "r²SCAN+U", "program": "dft", "energy_above_hull_meV_per_atom": 6, "magnetic_order": "antiferromagnetic"}, "notes_on_the_results": {"notes": ["Electrons: 4.15 mₑ in the ab plane and 42000 along c, with a harmonic mean of 6.22. Their density-of-states mass, with all bands and valleys, is 7.51 mₑ. At the edge's own wavevector, the next band of its spin lies 0.56 eV higher. Among the states within 0.1 eV of the edge, that vertical distance falls to about 0.38 eV.", "The magnetic cell is twice as large as the crystal's primitive cell. That folds the bands, so the next band can be the same one, brought from another wavevector.", "The remaining notes are on the crystal's structure and ground state.", "The crystal lies 6 meV per atom above another structure of this formula, one from our own calculations in space group P-3m1."], "on_the_method": {"known_error": "We have no test on magnets or on bands as narrow as its electrons' and holes', whose masses depend strongly on the functional and the U, and whose real carriers often hop as small polarons."}}, "run_times": {"this_property": ["r²SCAN+U single point with band energies, 5 runs (18 atoms, 160 k-points, spin-polarised): from 8 s (bands at 1 k-point) to 61 s (bands at 320 k-points) on 16 vCPUs (AMD EPYC), summing to 3.1 min.", "BoltzTraP2, band interpolation and Boltzmann transport (18 atoms, 12 bands, 230 irreducible k-points): 4 s on 4 vCPUs (AMD EPYC).", "Together these used 50 vCPU-minutes."]}}